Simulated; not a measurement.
{"series": "Permittivity and gap: perovskite SrTiO₃ with 1 La for Sr in 4 formula units, made neutral, in the lowest arrangement found, stress-free", "what_changes": "what makes it neutral", "about": "These values are gathered from the members' own records, and the series may have further members that aren't given here. A pair of members is compared in the methods that have both. The methods disagree on it if two put it in opposite orders, each by more than any stated margin, and it's otherwise too close to tell if one is within that margin. Signs are counted likewise. A percentage is null where the mean size is within the margin. Agreement between methods doesn't show that they're right.", "quantities": [{"quantity": "1000 over the mean static permittivity", "methods_and_checks": ["DFT in VASP at 0 K, in small ordered cells, from structures that the learned potential PET-MAD proposed. Each functional has its own relaxations. A ferroelectric cell's permittivity is that of one frozen domain. So a dopant or strain that makes it more polar can lower it here, and yet raise it at room temperature, by bringing the Curie point nearer. No such permittivity has a check against measurements. Of the checks against measurements that bear on such cells, r²SCAN+rVV10 passed 2 and missed 3, as the members' records say. It missed the check of changes with doping and alloying. A doped cell is one arrangement in one shape of cell, either of which can decide the sign of a change. Undoped SrTiO₃ is slightly ferroelectric here in r²SCAN+rVV10 and PBEsol, but not in the LDA, so a change that undoes this can raise its permittivity. The real crystal isn't polar even when cold, because of its ions' quantum motion, which is left out here."], "members": [{"member": "1 Al for Ti", "note": "As the cell repeats, its added La and Al atoms form endless rows of sites under 4 Å apart. By formal charges, its ions' shifts give a polarisation in µC/cm² of 0.4 in r²SCAN+rVV10, 3.4 in PBEsol and 0.6 in the LDA. Its own record lists a doubt.", "r²SCAN+rVV10": 7.8, "PBEsol": 8.3, "LDA": 9.6}, {"member": "1 Li for Sr", "note": "By formal charges, its ions' shifts give a polarisation in µC/cm² of 32.5 in r²SCAN+rVV10, 33.4 in PBEsol and 31.3 in the LDA. Its own record lists a doubt.", "r²SCAN+rVV10": 17.5, "PBEsol": 16.4, "LDA": 17.9}, {"member": "1 N for O", "note": "By formal charges, its ions' shifts give a polarisation in µC/cm² of 8.3 in r²SCAN+rVV10, 10.2 in PBEsol and 6.6 in the LDA. Its own record lists a doubt.", "r²SCAN+rVV10": 4.8, "PBEsol": 5.2, "LDA": 4.9}, {"member": "1 Na for Sr", "note": "By formal charges, its ions' shifts give a polarisation in µC/cm² of 5.7 in r²SCAN+rVV10, 9.2 in PBEsol and 1.4 in the LDA. Its own record lists a doubt.", "r²SCAN+rVV10": 1.9, "PBEsol": 2.0, "LDA": 2.6}], "agreement": {"margin": 0.4, "all methods": {"on_each_member's_sign": {"agree": 4, "disagree": 0}, "on_each_pair's_order": {"agree": 6, "disagree": 0}}, "PBEsol against r²SCAN+rVV10": {"on_each_member's_sign": {"agree": 4, "disagree": 0}, "on_each_pair's_order": {"agree": 6, "disagree": 0}, "mean_difference": -0.025, "mean_absolute_difference_as_percent_of_the_mean_size": 6.6, "mean_absolute_difference_in_changes_between_members_as_percent_of_their_mean_size": 10.2}, "LDA against r²SCAN+rVV10": {"on_each_member's_sign": {"agree": 4, "disagree": 0}, "on_each_pair's_order": {"agree": 6, "disagree": 0}, "mean_difference": 0.75, "mean_absolute_difference_as_percent_of_the_mean_size": 9.4, "mean_absolute_difference_in_changes_between_members_as_percent_of_their_mean_size": 10.8}}}, {"quantity": "the permittivity between fields of ±1 MV/cm along the most polarisable axis", "methods_and_checks": ["DFT in VASP at 0 K, in small ordered cells, from structures that the learned potential PET-MAD proposed. Each functional has its own relaxations. Of the checks against measurements that bear on such cells, r²SCAN+rVV10 passed none and missed 1, as the members' records say. A doped cell is one arrangement in one shape of cell, either of which can decide the sign of a change."], "members": [{"member": "1 Al for Ti", "note": "As the cell repeats, its added La and Al atoms form endless rows of sites under 4 Å apart. The field switches it in PBEsol. Its own record lists a doubt.", "r²SCAN+rVV10": 124.0, "PBEsol": 154.0, "LDA": 115.0}, {"member": "1 Li for Sr", "note": "Its own record lists a doubt.", "r²SCAN+rVV10": 77.7, "PBEsol": 85.6, "LDA": 73.7}, {"member": "1 N for O", "note": "Its own record lists a doubt.", "r²SCAN+rVV10": 157.0, "PBEsol": 168.0, "LDA": 139.0}, {"member": "1 Na for Sr", "note": "The field switches it in PBEsol. Its own record lists a doubt.", "r²SCAN+rVV10": 212.0, "PBEsol": 223.0, "LDA": 180.0}], "agreement": {"margin": 5.4, "all methods": {"on_each_member's_sign": {"agree": 4, "disagree": 0}, "on_each_pair's_order": {"agree": 6, "disagree": 0}}, "PBEsol against r²SCAN+rVV10": {"on_each_member's_sign": {"agree": 4, "disagree": 0}, "on_each_pair's_order": {"agree": 6, "disagree": 0}, "mean_difference": 15.0, "mean_absolute_difference_as_percent_of_the_mean_size": 10.5, "mean_absolute_difference_in_changes_between_members_as_percent_of_their_mean_size": 15.2}, "LDA against r²SCAN+rVV10": {"on_each_member's_sign": {"agree": 4, "disagree": 0}, "on_each_pair's_order": {"agree": 6, "disagree": 0}, "mean_difference": -15.8, "mean_absolute_difference_as_percent_of_the_mean_size": 11.0, "mean_absolute_difference_in_changes_between_members_as_percent_of_their_mean_size": 21.3}}}, {"quantity": "the gap, in eV", "methods_and_checks": ["DFT in VASP at 0 K, in small ordered cells, from structures that the learned potential PET-MAD proposed. Each functional has its own relaxations, but for the hybrids and any G₀W₀, which are on the r²SCAN+rVV10 structures. Of the checks against measurements that bear on such cells, HSE06 passed 1 and missed none, as the members' records say. A doped cell is one arrangement in one shape of cell, either of which can decide the sign of a change."], "members": [{"member": "1 Al for Ti", "note": "As the cell repeats, its added La and Al atoms form endless rows of sites under 4 Å apart. Its own record lists a doubt.", "r²SCAN+rVV10": 2.36, "PBEsol": 2.04, "LDA": 2.04, "HSE06": 3.51, "dielectric-dependent hybrid": 3.57}, {"member": "1 Li for Sr", "note": "Its own record lists a doubt.", "r²SCAN+rVV10": 2.69, "PBEsol": 2.31, "LDA": 2.26, "HSE06": 3.85, "dielectric-dependent hybrid": 3.86}, {"member": "1 N for O", "note": "Its own record lists a doubt.", "r²SCAN+rVV10": 1.57, "PBEsol": 1.34, "LDA": 1.17, "HSE06": 2.48, "dielectric-dependent hybrid": 2.41}, {"member": "1 Na for Sr", "note": "Its own record lists a doubt.", "r²SCAN+rVV10": 2.53, "PBEsol": 2.2, "LDA": 2.15, "HSE06": 3.66, "dielectric-dependent hybrid": 3.56}], "agreement": {"margin": 0.02, "all methods": {"on_each_member's_sign": {"agree": 4, "disagree": 0}, "on_each_pair's_order": {"agree": 5, "disagree": 0, "too_close_to_tell": 1}}, "PBEsol against r²SCAN+rVV10": {"on_each_member's_sign": {"agree": 4, "disagree": 0}, "on_each_pair's_order": {"agree": 6, "disagree": 0}, "mean_difference": -0.315, "mean_absolute_difference_as_percent_of_the_mean_size": 13.8, "mean_absolute_difference_in_changes_between_members_as_percent_of_their_mean_size": 13.0}, "LDA against r²SCAN+rVV10": {"on_each_member's_sign": {"agree": 4, "disagree": 0}, "on_each_pair's_order": {"agree": 6, "disagree": 0}, "mean_difference": -0.383, "mean_absolute_difference_as_percent_of_the_mean_size": 16.7, "mean_absolute_difference_in_changes_between_members_as_percent_of_their_mean_size": 9.9}, "HSE06 against r²SCAN+rVV10": {"on_each_member's_sign": {"agree": 4, "disagree": 0}, "on_each_pair's_order": {"agree": 6, "disagree": 0}, "mean_difference": 1.09, "mean_absolute_difference_as_percent_of_the_mean_size": 47.5, "mean_absolute_difference_in_changes_between_members_as_percent_of_their_mean_size": 21.8}, "dielectric-dependent hybrid against r²SCAN+rVV10": {"on_each_member's_sign": {"agree": 4, "disagree": 0}, "on_each_pair's_order": {"agree": 5, "disagree": 0, "too_close_to_tell": 1}, "mean_difference": 1.06, "mean_absolute_difference_as_percent_of_the_mean_size": 46.4, "mean_absolute_difference_in_changes_between_members_as_percent_of_their_mean_size": 35.4}}}]}